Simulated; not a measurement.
{"formula": "BaGa2Te2Se2", "space_group": "Cccm", "property": "phonon spectrum", "method": {"name": "harmonic phonons by finite displacements in r²SCAN+rVV10", "program": "The DFT code for the forces and phonopy 4.13 for the interpolation, with our own scripts for the force constants and sums", "known_error": "In our tests of r²SCAN on insulators without moments, the highest optical frequency at Γ, without any longitudinal shift, was typically 1.3% from the measured one (91 crystals) and the entropy at 298 K 1.2% (62), with nine in ten within about 6 and 4%, but one soft polar mode was 30% too low."}, "notes": ["The force constants are from frozen waves at 6 distinct wavevectors, on a superlattice that is at least 13 Å across.", "The LO–TO splitting is from Born charges and ε∞ found by perturbation theory with r²SCAN.", "The sums over the modes are given whether or not the crystal survives to each temperature, and leave out anharmonicity and thermal expansion.", "An instability between the calculated wavevectors could be missed, as could a weak one to a uniform strain.", "The Debye temperature is that of a Debye spectrum with the same mean frequency, and can lie far from the usual one, which rests on the sound waves.", "The dispersion's lines are in the reciprocal axes of the conventional cell, and run from Γ up to the wave that doubles the primitive cell. A point with * is interpolated, which is least sure for the lowest branches, and can make a real mode imaginary. At ζ = 0 the longitudinal modes have their shift for that direction.", "Wavevectors q are in the reciprocal axes of the conventional cell. After ≡ comes the shortest equivalent one.", "The values leave out spin–orbit coupling.", "The remaining notes are on the crystal's structure and ground state.", "The gap in r²SCAN+rVV10 is typically 20 to 30% too narrow, by our tests.", "With spin–orbit coupling a gap in r²SCAN+rVV10 is usually too narrow, so it needn't be nearer the real one than the gap without."], "values": {"has_imaginary_modes": false, "highest_frequency_cm-1": 267, "optical_frequencies_at_gamma_cm-1": [26, 35, 39, 45, 57, 57, 58, 69, 70, 75, 75, 85, 89, 93, 96, 106, 108, 110, 117, 118, 123, 124, 127, 144, 151, 174, 174, 176, 179, 198, 198, 202, 203, 208, 226, 244, 244, 265, 265], "frequencies_at_zone_boundary_cm-1": {"q = (0, 0, 1/2)": [21, 21, 25, 25, 36, 36, 40, 40, 63, 63, 70, 70, 75, 75, 85, 85, 95, 95, 107, 107, 120, 120, 123, 123, 124, 124, 148, 148, 175, 175, 177, 177, 198, 198, 202, 202, 227, 227, 244, 244, 265, 265], "q = (1/2, 1/2, 0)": [24, 38, 40, 44, 53, 54, 58, 59, 60, 67, 70, 74, 79, 83, 84, 86, 87, 91, 93, 96, 103, 107, 113, 122, 125, 128, 154, 155, 170, 170, 178, 178, 196, 199, 213, 214, 228, 234, 250, 252, 253, 264], "q = (1/2, 1/2, 1/2)": [25, 39, 43, 45, 53, 53, 58, 58, 63, 68, 68, 73, 77, 83, 85, 88, 88, 89, 91, 97, 104, 108, 113, 122, 125, 127, 154, 155, 170, 170, 179, 179, 196, 199, 213, 214, 228, 234, 250, 252, 255, 261], "q = (1, 0, 0) ≡ (0, 1, 0)": [29, 34, 43, 49, 50, 52, 52, 55, 60, 60, 61, 77, 80, 80, 87, 89, 98, 99, 101, 108, 109, 110, 113, 113, 125, 128, 147, 148, 174, 174, 175, 178, 196, 196, 204, 205, 208, 225, 258, 260, 265, 267], "q = (1, 0, 1/2) ≡ (0, 1, 1/2)": [37, 37, 42, 42, 45, 45, 59, 59, 61, 61, 69, 69, 78, 78, 89, 89, 98, 98, 101, 101, 112, 112, 114, 114, 127, 127, 148, 148, 174, 174, 176, 176, 196, 196, 205, 205, 220, 220, 259, 259, 265, 265]}, "dispersion_cm-1": {"(ζ, 0, 0)": {"ζ = 0": [0, 0, 0, 26, 36, 39, 45, 57, 58, 58, 69, 70, 75, 75, 85, 89, 93, 96, 106, 109, 110, 117, 118, 123, 124, 127, 144, 151, 174, 174, 176, 179, 198, 199, 203, 207, 226, 232, 244, 257, 265, 265], "ζ = 1/2*": [36, 40, 44, 46, 48, 49, 56, 60, 61, 64, 71, 73, 74, 79, 82, 86, 90, 93, 96, 99, 100, 110, 112, 118, 127, 127, 154, 155, 170, 171, 177, 179, 197, 197, 213, 214, 231, 231, 250, 252, 256, 262], "ζ = 1": [29, 34, 43, 49, 50, 52, 52, 55, 60, 60, 61, 77, 80, 80, 87, 89, 98, 99, 101, 108, 109, 110, 113, 113, 125, 128, 147, 148, 174, 174, 175, 178, 196, 196, 204, 205, 208, 225, 258, 260, 265, 267]}, "(0, ζ, 0)": {"ζ = 0": [0, 0, 0, 26, 35, 39, 46, 57, 57, 58, 69, 70, 75, 78, 85, 89, 93, 96, 106, 108, 110, 117, 123, 124, 125, 127, 144, 156, 174, 174, 176, 179, 198, 199, 202, 204, 207, 226, 244, 259, 265, 265], "ζ = 1/2*": [21, 23, 38, 40, 41, 47, 48, 57, 59, 59, 61, 75, 78, 83, 83, 84, 94, 95, 104, 107, 108, 117, 120, 123, 124, 128, 145, 152, 174, 174, 175, 178, 197, 197, 203, 205, 208, 226, 252, 260, 265, 266], "ζ = 1": [29, 34, 43, 49, 50, 52, 52, 55, 60, 60, 61, 77, 80, 80, 87, 89, 98, 99, 101, 108, 109, 110, 113, 113, 125, 128, 147, 148, 174, 174, 175, 178, 196, 196, 204, 205, 208, 225, 258, 260, 265, 267]}, "(0, 0, ζ)": {"ζ = 0": [0, 0, 0, 26, 35, 39, 45, 57, 57, 58, 70, 73, 75, 75, 85, 89, 93, 96, 106, 108, 110, 118, 123, 124, 127, 127, 144, 151, 174, 174, 176, 179, 198, 199, 202, 203, 226, 227, 244, 244, 265, 265], "ζ = 1/4*": [10, 13, 21, 27, 30, 38, 41, 53, 60, 61, 70, 73, 73, 75, 85, 87, 93, 96, 106, 108, 114, 120, 123, 124, 126, 126, 145, 150, 175, 175, 176, 178, 198, 198, 202, 203, 226, 227, 244, 244, 265, 265], "ζ = 1/2": [21, 21, 25, 25, 36, 36, 40, 40, 63, 63, 70, 70, 75, 75, 85, 85, 95, 95, 107, 107, 120, 120, 123, 123, 124, 124, 148, 148, 175, 175, 177, 177, 198, 198, 202, 202, 227, 227, 244, 244, 265, 265]}}, "density_of_states": {"bin_width_cm-1": 20, "percent_of_modes": [0, 6, 14, 13, 11, 12, 6, 5, 10, 5, 6, 4, 6, 4]}, "mean_frequency_cm-1": 127, "mean_frequency_by_element_cm-1": {"Ba": 77, "Ga": 168, "Te": 104, "Se": 133}, "debye_temperature_of_the_mean_frequency_K": 243, "widest_gap_cm-1": 16, "branch_groups": [{"branches": 26, "range_cm-1": [0, 131], "kinetic_energy_percent": {"Te": 34, "Se": 27, "Ba": 23, "Ga": 16}}, {"branches": 2, "range_cm-1": [144, 156], "kinetic_energy_percent": {"Te": 58, "Se": 36}}, {"branches": 4, "range_cm-1": [170, 180], "kinetic_energy_percent": {"Ga": 39, "Se": 32, "Te": 29}}, {"branches": 6, "range_cm-1": [196, 234], "kinetic_energy_percent": {"Ga": 61, "Se": 27, "Te": 11}}, {"branches": 4, "range_cm-1": [244, 267], "kinetic_energy_percent": {"Ga": 64, "Se": 32}}], "zero_point_energy_meV_per_atom": 23.6, "vibrational_free_energy_meV_per_atom": {"50 K": 22, "100 K": 15, "200 K": -11, "298 K": -50, "600 K": -211, "1000 K": -484}, "vibrational_entropy_J_per_K_mol_atoms": {"50 K": 7.6, "100 K": 18.1, "200 K": 32.7, "298 K": 42.0, "600 K": 59.1, "1000 K": 71.8}, "isochoric_heat_capacity_J_per_K_mol_atoms": {"50 K": 11.3, "100 K": 18.6, "200 K": 22.9, "298 K": 24.0, "600 K": 24.7, "1000 K": 24.9}, "isochoric_specific_heat_at_298_K_J_per_g_K": 0.243, "mean_on_site_force_constant_N_per_m": {"Ba": 57, "Ga": 141, "Te": 103, "Se": 103}, "rms_displacement_along_one_axis_at_298_K_Å": {"Ba": 0.13, "Ga": 0.118, "Te": 0.121, "Se": 0.12}, "rms_displacement_along_one_axis_at_0_K_Å": {"Ba": 0.044, "Ga": 0.046, "Te": 0.042, "Se": 0.047}, "rms_displacement_by_axis_at_298_K_Å": {"Ba": {"a": 0.151, "b": 0.109, "c": 0.128}, "Ga": {"a": 0.097, "b": 0.131, "c": 0.125}, "Te": {"a": 0.113, "b": 0.138, "c": 0.108}, "Se": {"a": 0.115, "b": 0.117, "c": 0.127}}}, "structure": {"cell": {"a": 6.545, "b": 11.786, "c": 11.665}, "sites": [["Ba", "4a", 0, 0, 0.25], ["Ga", "8l", 0.0122, 0.2593, 0], ["Te", "8k", 0.25, 0.25, 0.3297], ["Se", "8l", 0.2338, 0.0916, 0]], "relaxed_in": "r²SCAN+rVV10", "starting_structure": "a calculated one, made by putting other elements into a structure from the Materials Project or the Crystallography Open Database and relaxing it with the learned potential PET-OMat"}, "ground_state": {"method": "r²SCAN+rVV10", "program": "dft", "energy_above_hull_meV_per_atom": 19, "magnetic_order": "none"}, "notes_on_the_results": {"notes": ["The optical frequencies at Γ are without the shift of the longitudinal modes, which takes none above the highest.", "The zone's boundary is listed only where a wave doubles the cell. The softest mode there has 40% of its kinetic energy on Te, 22% on Ba, 21% on Se and 18% on Ga, and moves the atoms mostly along b."]}, "run_times": {"this_property": ["r²SCAN+rVV10 single point, 58 runs: from 18 s (14 atoms, 64 k-points) to 89 s (28 atoms, 32 k-points) on 16 vCPUs, summing to 43 min.", "r²SCAN DFPT permittivity and Born charges with their ground state (14 atoms, 48 k-points, further k-points of its own for the field's response): 88 s on 16 vCPUs (AMD EPYC).", "phonopy, phonon spectrum and thermal properties from given force constants (14 atoms): 5 s on 4 vCPUs (Intel Xeon).", "phonopy, phonon density of states from given force constants (14 atoms): 2 s on 4 vCPUs (Intel Xeon).", "phonopy, phonon dispersion from given force constants (14 atoms): 2 s on 4 vCPUs (Intel Xeon).", "Together these used 12 vCPU-hours."]}}